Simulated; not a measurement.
{"material": "amorphous SiO₂/largely crystalline HfO₂ with an oxide layer of 75% Ho and 25% U", "family": "dipole layers between amorphous silica and largely crystalline hafnia", "design": {"dopant": "U", "codopant": "Ho", "share": 75}, "added_cations_1e14_per_cm2": {"Ho": 5.44, "U": 1.81}, "method": "Learned potentials made this structure. NEP89 quenched the two films, and PET-MAD relaxed them, and then, with every mass set to 25 u, melted the middle of the stack at 5000 K, held it at 3200 K for 4.5 ps, cooled it to 1400 K in 9 ps and then to 100 K, and relaxed it. r²SCAN in our DFT code at 500 eV (PAW, Γ point, dipole correction) then relaxed it for up to 12 steps, towards 0.12 eV/Å. Atoms tagged 0 stayed where the potentials put them, and those tagged 2 moved as one body. The undoped stacks' and crystalline oxides' values were calculated beforehand in our DFT code, with the same PAW files. A threshold shift is the vacuum step of a blank, which is the same stack with a layer of HfO₂, less this stack's. The learned potential is poor for open 4f shells, so it melted Y in place of Ho, and only the DFT relaxation tells the two apart. There Ho is trivalent, with its 4f electrons held in the core, so their levels are left out of the gap.", "check_against_measurements": "This method missed its check: for six elements, differences between mean shifts were 0.32 V off, where 0.25 was allowed and predicting no change gives 0.44. That supports a large change's direction, and not its size. The other quantities are unchecked. No measured shift was compared for Ho. No measured shift was compared for U.", "limits": "There is no silicon channel, gate metal or fixed charge, and the layer was put at the interface by hand. The potentials have no explicit long-range electrostatics. PET-MAD's energies favour large dipoles more than r²SCAN's do, so it probably exaggerates differences between layers. The slab's free faces can set its gap. The melt's height is fixed by an assumed volume for each oxide, which the added thickness mostly repeats.", "note": "This is one small glass. Its step scatters from glass to glass by 0.6 to 1.2 V, depending on the layer, so only the mean of many is a prediction. A state's shares are as our DFT code divides it among the atoms, and another division would give other shares.", "caution": "Some of these results are doubtful; see the notes after them.", "zero_of_the_shifts": "The blank only adds HfO₂ to HfO₂, which should shift nothing, yet its vacuum step lies 0.26 ± 0.05 V from that of the stack with no layer, for an unknown cause. So the zero of these shifts is unsure by about that much, and those from the blank were mostly more negative than the measured ones. This layer's mean shift is negative from the blank and positive from the stack with no layer, so the calculation doesn't show which way it moves a threshold.", "threshold_shift_of_all_cells_V": {"mean": -0.225, "standard_error": 0.073, "cells": 126, "mean_from_the_stack_with_no_layer": 0.042}, "r2SCAN": {"vacuum_step_hafnia_less_silica_eV": -1.821, "slab_gap_eV": 2.039, "highest_filled_state_shares": {"O": 0.94, "Si": 0.04, "Hf": 0.0, "Ho": 0.01, "U": 0.0}, "lowest_empty_state_shares": {"O": 0.1, "Si": 0.0, "Hf": 0.0, "Ho": 0.0, "U": 0.9}, "threshold_shift_V": -0.074, "largest_force_left_eV_per_angstrom": 0.08, "dopants": {"Ho": {"effective_coordination_number": 6.21, "oxygen_bond_angstrom": 2.271, "share_of_its_oxygens_on_Si": 0.27, "share_of_its_oxygens_on_Hf": 0.67}, "U": {"effective_coordination_number": 4.38, "oxygen_bond_angstrom": 2.01, "share_of_its_oxygens_on_Si": 0.18, "share_of_its_oxygens_on_Hf": 0.36}}, "Si_O_Si_bridges": 44, "oxygens_on_one_Si": 8, "O_O_bonds": 0}, "structure_from_the_learned_potentials": {"cell_angstrom": [10.5, 10.5, 30.0], "elements": "O O O O Si Si O Si Si Si Si O O Si O O O O Si O O O Si O O O Si Si O Si Si Si Si O O O O Si O O O Si O Si O O O O Si O O O O O O Si Si O Si O O O O O Si O O O O Si O O Hf O O O O O O O O O O O O O O Hf O Hf O Hf O O Hf O O O O O Hf Hf O Hf O O O O O Hf O Hf Hf Hf O Hf O Hf O Hf O O O O O O Hf Hf Hf O Hf O O O Hf Hf Hf O O O O Hf Hf O O O O O O O O Ho O Ho O O O U U O O Ho Ho O Ho Ho O", "tags": "11100110101111110100100100100100010101110111101110000011010011101010010111211112112221122211221212112121222222211222121212121112221211212112111211111111111111111111111", "positions_angstrom": [[1.82, 3.233, 10.851], [10.106, 6.244, 14.769], [3.899, 2.425, 12.389], [1.158, 9.436, 7.522], [10.282, 9.322, 8.329], [7.477, 7.482, 12.085], [2.961, 2.452, 16.907], [3.871, 9.848, 6.837], [2.471, 2.027, 11.686], [7.702, 5.45, 6.788], [3.822, 0.212, 9.751], [3.719, 7.071, 10.773], [1.269, 5.812, 11.115], [8.761, 5.601, 14.077], [4.14, 9.242, 13.299], [8.056, 4.627, 15.201], [6.388, 6.367, 6.589], [1.302, 8.204, 11.73], [8.786, 3.986, 9.181], [4.925, 8.612, 6.667], [10.295, 4.397, 9.52], [4.45, 1.598, 9.158], [5.206, 7.167, 7.35], [10.153, 10.078, 12.456], [5.641, 7.363, 8.915], [8.546, 9.056, 5.749], [5.316, 9.756, 12.306], [4.771, 2.083, 7.645], [7.656, 3.997, 6.054], [1.267, 4.571, 10.126], [1.164, 9.407, 5.911], [3.706, 4.853, 8.245], [9.131, 0.048, 6.152], [4.79, 5.014, 9.502], [3.899, 6.18, 7.309], [8.09, 3.493, 10.549], [9.299, 10.493, 7.781], [8.196, 3.285, 12.159], [5.808, 0.679, 12.878], [4.919, 9.505, 15.948], [9.624, 7.906, 7.868], [10.329, 8.83, 11.418], [2.808, 6.417, 13.096], [10.32, 1.039, 13.109], [4.808, 9.918, 10.762], [0.422, 7.996, 5.502], [2.596, 0.735, 10.701], [6.628, 8.833, 12.324], [5.146, 6.483, 10.19], [3.931, 3.467, 7.413], [6.352, 2.299, 7.513], [4.395, 0.877, 6.602], [0.125, 0.099, 5.445], [2.744, 9.601, 5.652], [10.388, 1.015, 14.742], [3.659, 9.416, 14.858], [9.46, 7.758, 6.232], [8.971, 7.892, 11.484], [7.792, 2.586, 6.859], [8.871, 6.288, 6.012], [6.653, 3.067, 12.659], [9.156, 2.002, 12.523], [6.451, 6.528, 11.195], [8.246, 1.367, 5.869], [5.359, 2.196, 13.151], [8.867, 2.793, 8.07], [1.378, 1.648, 12.876], [2.251, 5.004, 8.944], [7.91, 5.144, 8.394], [2.333, 6.908, 11.686], [3.472, 9.816, 8.424], [10.423, 9.426, 9.911], [1.706, 2.07, 15.327], [8.405, 6.064, 20.861], [1.428, 9.494, 24.552], [1.17, 3.875, 14.947], [2.884, 8.098, 15.379], [9.121, 6.118, 17.325], [5.862, 8.043, 18.753], [6.671, 5.996, 24.555], [3.117, 9.45, 20.81], [3.326, 0.536, 18.715], [1.743, 7.744, 22.735], [9.486, 9.499, 24.503], [9.483, 6.003, 24.51], [3.209, 7.686, 18.776], [6.262, 6.136, 16.859], [5.524, 0.746, 24.124], [4.273, 4.254, 22.542], [8.115, 6.0, 23.033], [0.406, 5.9, 20.623], [4.516, 7.733, 20.384], [4.273, 0.747, 22.537], [6.999, 4.248, 22.739], [4.389, 4.22, 20.453], [6.998, 0.748, 22.739], [5.529, 5.853, 20.135], [4.229, 6.006, 24.5], [8.308, 4.16, 18.87], [8.367, 2.419, 20.802], [5.527, 4.248, 24.127], [4.509, 0.813, 20.335], [6.997, 7.748, 22.742], [1.801, 2.563, 18.686], [1.746, 0.746, 22.735], [9.525, 0.748, 22.549], [9.485, 2.498, 24.504], [6.672, 9.498, 24.555], [1.744, 4.25, 22.73], [2.861, 9.496, 23.019], [4.23, 9.499, 24.492], [9.886, 0.822, 20.508], [1.81, 9.496, 19.175], [0.281, 0.746, 24.13], [9.524, 4.25, 22.55], [5.523, 7.747, 24.128], [2.99, 0.396, 15.095], [0.281, 4.247, 24.131], [0.746, 0.718, 18.912], [0.278, 7.745, 24.134], [0.418, 9.522, 20.709], [1.427, 5.993, 24.553], [8.37, 9.493, 20.982], [1.428, 2.5, 24.546], [5.858, 3.258, 17.352], [0.427, 2.588, 20.5], [7.341, 2.349, 18.797], [2.864, 5.998, 23.022], [8.113, 9.498, 23.031], [4.23, 2.499, 24.491], [9.699, 4.228, 20.4], [6.672, 2.498, 24.551], [0.879, 9.36, 17.101], [8.552, 8.076, 18.908], [8.115, 2.498, 23.03], [9.762, 7.743, 20.519], [2.862, 2.499, 23.017], [5.639, 9.58, 20.735], [5.634, 2.652, 20.104], [9.526, 7.745, 22.549], [0.67, 7.742, 19.027], [1.794, 5.944, 19.146], [7.122, 9.535, 19.367], [4.273, 7.746, 22.539], [7.807, 6.794, 13.514], [5.142, 2.426, 14.757], [3.155, 2.389, 20.816], [3.095, 6.082, 20.877], [0.538, 4.276, 18.636], [8.943, 4.584, 12.792], [6.01, 0.629, 18.591], [4.652, 1.126, 16.733], [3.065, 4.282, 18.966], [2.06, 5.882, 14.931], [8.556, 0.569, 18.936], [0.537, 2.254, 16.978], [3.858, 5.458, 16.163], [5.724, 4.462, 15.725], [10.222, 7.681, 16.849], [1.267, 6.348, 17.066], [8.882, 9.0, 16.372], [9.666, 4.039, 16.679], [9.694, 0.525, 16.918], [5.535, 5.227, 14.111], [4.505, 7.47, 16.908], [7.311, 6.202, 18.78], [8.328, 2.252, 17.007]]}, "structure_after_r2SCAN": {"cell_angstrom": [10.5, 10.5, 30.0], "elements": "O O O O Si Si O Si Si Si Si O O Si O O O O Si O O O Si O O O Si Si O Si Si Si Si O O O O Si O O O Si O Si O O O O Si O O O O O O Si Si O Si O O O O O Si O O O O Si O O Hf O O O O O O O O O O O O O O Hf O Hf O Hf O O Hf O O O O O Hf Hf O Hf O O O O O Hf O Hf Hf Hf O Hf O Hf O Hf O O O O O O Hf Hf Hf O Hf O O O Hf Hf Hf O O O O Hf Hf O O O O O O O O Ho O Ho O O O U U O O Ho Ho O Ho Ho O", "tags": "11100110101111110100100100100100010101110111101110000011010011101010010111211112112221122211221212112121222222211222121212121112221211212112111211111111111111111111111", "positions_angstrom": [[1.775, 3.194, 10.794], [9.964, 6.235, 14.666], [3.808, 2.387, 12.344], [1.158, 9.436, 7.522], [10.282, 9.322, 8.329], [7.419, 7.478, 12.041], [2.761, 2.431, 16.775], [3.871, 9.848, 6.837], [2.391, 1.982, 11.634], [7.702, 5.45, 6.788], [3.808, 0.215, 9.733], [3.687, 7.076, 10.734], [1.273, 5.77, 11.137], [8.613, 5.578, 14.002], [4.052, 9.229, 13.224], [7.886, 4.633, 15.127], [6.388, 6.367, 6.589], [1.257, 8.162, 11.732], [8.786, 3.986, 9.181], [4.925, 8.612, 6.667], [10.276, 4.409, 9.542], [4.45, 1.598, 9.158], [5.206, 7.167, 7.35], [10.072, 10.03, 12.417], [5.641, 7.363, 8.915], [8.546, 9.056, 5.749], [5.264, 9.74, 12.272], [4.771, 2.083, 7.645], [7.656, 3.997, 6.054], [1.26, 4.564, 10.111], [1.164, 9.407, 5.911], [3.706, 4.853, 8.245], [9.131, 0.048, 6.152], [4.782, 5.005, 9.499], [3.899, 6.18, 7.309], [8.019, 3.481, 10.5], [9.299, 10.493, 7.781], [8.093, 3.256, 12.097], [5.75, 0.656, 12.862], [4.722, 9.487, 15.871], [9.624, 7.906, 7.868], [10.288, 8.779, 11.393], [2.828, 6.403, 13.073], [10.203, 1.006, 13.018], [4.795, 9.918, 10.73], [0.422, 7.996, 5.502], [2.55, 0.695, 10.661], [6.583, 8.831, 12.292], [5.116, 6.48, 10.17], [3.931, 3.467, 7.413], [6.352, 2.299, 7.513], [4.395, 0.877, 6.602], [0.125, 0.099, 5.445], [2.744, 9.601, 5.652], [10.218, 0.995, 14.645], [3.489, 9.405, 14.754], [9.46, 7.758, 6.232], [8.928, 7.846, 11.459], [7.792, 2.586, 6.859], [8.871, 6.288, 6.012], [6.554, 3.045, 12.604], [9.045, 1.963, 12.426], [6.414, 6.508, 11.172], [8.246, 1.367, 5.869], [5.268, 2.166, 13.093], [8.867, 2.793, 8.07], [1.26, 1.623, 12.801], [2.251, 5.004, 8.944], [7.91, 5.144, 8.394], [2.326, 6.892, 11.672], [3.472, 9.816, 8.424], [10.414, 9.406, 9.91], [1.513, 2.056, 15.215], [8.151, 6.025, 20.675], [1.167, 9.45, 24.366], [0.992, 3.861, 14.834], [2.692, 8.095, 15.261], [8.93, 6.093, 17.208], [5.625, 7.989, 18.596], [6.409, 5.952, 24.368], [2.868, 9.402, 20.633], [3.088, 0.499, 18.545], [1.481, 7.7, 22.549], [9.224, 9.455, 24.316], [9.221, 5.959, 24.323], [2.982, 7.646, 18.592], [6.057, 6.125, 16.71], [5.262, 0.702, 23.937], [4.012, 4.209, 22.356], [7.854, 5.955, 22.846], [0.159, 5.867, 20.45], [4.271, 7.69, 20.206], [4.011, 0.702, 22.351], [6.737, 4.204, 22.553], [4.155, 4.18, 20.273], [6.736, 0.703, 22.552], [5.293, 5.805, 19.953], [3.967, 5.962, 24.314], [8.082, 4.136, 18.683], [8.117, 2.38, 20.612], [5.266, 4.204, 23.94], [4.269, 0.774, 20.165], [6.736, 7.704, 22.555], [1.584, 2.516, 18.545], [1.485, 0.702, 22.548], [9.264, 0.703, 22.362], [9.223, 2.453, 24.317], [6.41, 9.454, 24.368], [1.482, 4.206, 22.543], [2.599, 9.451, 22.832], [3.968, 9.454, 24.306], [9.629, 0.774, 20.323], [1.569, 9.459, 19.01], [0.019, 0.702, 23.943], [9.263, 4.206, 22.363], [5.261, 7.703, 23.941], [2.823, 0.388, 14.971], [0.02, 4.202, 23.944], [0.498, 0.672, 18.748], [0.017, 7.7, 23.947], [0.169, 9.475, 20.533], [1.166, 5.948, 24.367], [8.117, 9.457, 20.796], [1.166, 2.455, 24.36], [5.628, 3.216, 17.266], [0.172, 2.543, 20.328], [7.102, 2.326, 18.615], [2.602, 5.953, 22.835], [7.852, 9.454, 22.845], [3.969, 2.454, 24.305], [9.462, 4.193, 20.224], [6.41, 2.453, 24.364], [0.641, 9.335, 16.941], [8.304, 8.038, 18.726], [7.854, 2.453, 22.843], [9.512, 7.702, 20.342], [2.601, 2.455, 22.83], [5.394, 9.539, 20.564], [5.391, 2.604, 19.966], [9.264, 7.7, 22.362], [0.428, 7.701, 18.854], [1.561, 5.902, 18.973], [6.871, 9.498, 19.19], [4.011, 7.702, 22.353], [7.676, 6.786, 13.477], [5.012, 2.39, 14.692], [2.898, 2.346, 20.626], [2.854, 6.047, 20.693], [0.307, 4.238, 18.48], [8.829, 4.552, 12.742], [5.764, 0.602, 18.436], [4.438, 1.104, 16.618], [2.828, 4.247, 18.795], [1.882, 5.854, 14.815], [8.312, 0.518, 18.741], [0.328, 2.215, 16.845], [3.683, 5.429, 16.014], [5.551, 4.428, 15.615], [10.004, 7.654, 16.697], [1.088, 6.33, 16.913], [8.686, 8.97, 16.179], [9.473, 3.997, 16.582], [9.47, 0.508, 16.765], [5.372, 5.142, 13.984], [4.298, 7.448, 16.765], [7.081, 6.17, 18.628], [8.127, 2.239, 16.841]]}, "notes_on_the_results": {"known_limit": "Where our DFT code holds a lanthanide's 4f shell in the core, it uses pslibrary's PAW files with an added f projector. That projector was set by agreement with VASP, so a repeat in VASP isn't wholly independent. "}, "run_times": ["melt and quench of 2 cells with the learned potential PET-MAD, 64 runs (167 atoms): 2,405 to 5,706 s each on 4 vCPUs (AMD EPYC, Intel Xeon).", "r²SCAN relaxation in our DFT code, 128 runs (167 atoms): 357 to 2,439 s each on 16 vCPUs (AMD EPYC, Intel Xeon).", "HSE06 single point in our DFT code, 4 runs (167 atoms): 671 to 1,507 s each on 16 vCPUs (AMD EPYC, Intel Xeon)."]}